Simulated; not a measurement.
{"compound": "W(C10H16Si)(CO)3", "formula": "C13H16O3SiW", "g_per_mol": 432.2, "ligands_with_charges_guessed_from_their_bond_lengths": {"C10H16Si": "Cc1ccc([Si](C)(C)C)cc1, bound by 6 C in the start", "CO": "[C-]#[O+], bound by 1 C in the start"}, "crystal": "This packing is hypothetical. The start is the measured structure of Cr(C10H16Si)(CO)3 (at 149 K, Haghiri et al., 2007, doi:10.1107/S1600536807012159; COD 2212960), with its Cr replaced by W. A real crystal of the compound, if there is one, may pack or join in another way, which would probably make it less volatile. As it's used here, it's in P2_1/c and is made of molecules, with 4 C13H16O3SiW in a primitive cell.", "method": "Plane-wave PAW DFT in VASP 6.6.1, at 520 eV, without spin–orbit coupling. rev-vdW-DF2 relaxed the crystal, with its cell and in its starting symmetry unless a mode at Γ proved clearly unstable, and the free molecule. r²SCAN-D4, r²SCAN+rVV10 and, in all but the dearest crystals, PBE0-D4 are single points on those structures. The compound is taken to stay this crystal and to evaporate whole: melting, other crystal forms, the loss of a ligand and decomposition weren't calculated, so a value doesn't show that it can be sublimed. Each molecule is in a cube that keeps it over 9 Å from its images, with a dipole correction. The crystal's k-mesh is 3×2×1 for its energies, in a primitive cell of 6.9×11.9×17.7 Å, and repeats over at least 10.5 Å for its relaxation. PBE0's exact exchange is cut off at 7 Å in both phases. No larger or smaller molecule was tried in the vapour. Its vibrations weren't calculated, so it has no vapour pressure, and the crystal's stability is untested.", "known_errors": ["In a check against measurements, rev-vdW-DF2 met our marks for enthalpies and temperatures, but missed our mark for changes between like compounds. They're mostly halides, carbonyls, cyclopentadienyls and β-diketonates, with no amide or alkoxide. Some vibrations, single points and gases' shapes were redone after its first scores.", "On 69 measured crystals the enthalpy's mean error was 13% in rev-vdW-DF2, 13% in r²SCAN-D4, 19% in r²SCAN+rVV10 and 11% in PBE0-D4, with biases of +8%, +3%, +17% and +3%. Part of that is the measurements', as two of one compound differ by 13% on average, in the 39 that have several. In rev-vdW-DF2 the change between 92 like pairs was off by 14 kJ/mol (81% of its mean size), with the right sign in 40 of the 53 changes of 10 kJ/mol or more.", "On 29, the kelvins at which a measured pressure is reached were off by 8%, 12%, 8% and 12%, in that order of methods, and the pressures by a mean 1.0, 1.6, 1.0 and 1.7 powers of ten. For the 16 metal-organics, hypothetical packings included, log10 of the calculated pressure over the measured one averaged +1.2, +1.9, +0.1 and +2.4, and 9 M(acac)3's entropies of sublimation were 12 to 20% too high, which r²SCAN+rVV10's high enthalpies offset.", "Hypothetical packings were off by 24% in 25 enthalpies and 15% in 6 temperatures, in rev-vdW-DF2. The worst temperature, ZrBr4's, was off by -44%.", "A second DFT program, our DFT code, repeated 44 early crystals' static energies on the same structures. It differed by a mean 1.5% in r²SCAN+rVV10, but was always lower in rev-vdW-DF2: by 4 to 7% for compounds with carbon, and by up to 18% for halides.", "In small crystals, 680 eV (six tested) or finer grids (five) moved the static energies by 0.6% at most. Another 3 Å on the least vacuum and the mesh's least repeat (eleven) moved them by up to 0.3%, or 2% in SbI3. A larger cell for the vibrations moved six crystals' entropies by up to 1.6%, and their lowest optical modes by up to 7%, but in 39 whose first cell had forces of over 0.04 eV/Å it moved the entropy by up to 6%, and in 17 of those a low mode by 10 to 58%. ", "For a random 30 early molecules of over 35 atoms, a longer search of the gas's shapes, from another seed, gained at most 0.6 kJ/mol (0.3% of the static energy). "], "spin": {"net_unpaired_electrons": "0", "about": "No other spin of the crystal's own molecule was calculated."}, "sublimation": [{"change": "W(C10H16Si)(CO)3, crystal → W(C10H16Si)(CO)3, gas", "static_energy_kJ_per_mol": {"rev-vdW-DF2": 126.1, "r²SCAN-D4": 118.1, "r²SCAN+rVV10": 133.0, "PBE0-D4": 117.6, "range": "15.4 kJ/mol, 12% of their mean size"}, "enthalpy_at_298_K_kJ_per_mol_guessed_as_2RT_less": {"rev-vdW-DF2": 121.1, "r²SCAN-D4": 113.2, "r²SCAN+rVV10": 128.1, "PBE0-D4": 112.6, "range": "15.5 kJ/mol, 13% of their mean size"}}], "parts_of_the_first_static_energy_kJ_per_mol": {"parting_the_rigid_molecules_in_rev-vdW-DF2": 130.2, "their_relaxing_in_the_gas_in_rev-vdW-DF2": -4.1, "the_D4_term_of_r²SCAN-D4": 65.2, "the_D4_term_of_PBE0-D4": 110.2}, "in_rev-vdW-DF2": {"mean_bonds_Å": {"relaxed_crystal": {"W–C": 2.237}, "gas": {"W–C": 2.227}}, "crystal": {"density_g_per_cm3": 2.01, "short_contacts_between_molecules_Å": {"O···H": 2.41, "C···H": 2.77, "O···C": 3.13, "W···O": 4.04}, "space_group": "P2_1/c", "hall_symbol": "-P 2ybc", "cell_Å_and_degrees": [6.913, 17.714, 12.51, 90.0, 111.216, 90.0], "fractional_sites": "W 0.7500 0.8466 0.0487; Si 0.7686 0.6362 0.0040; O 0.0903 0.8177 0.2915; O 0.7320 0.0160 0.1168; O 0.4065 0.8134 0.1517; C 0.9608 0.8292 0.2010; C 0.7387 0.9517 0.0936; C 0.5377 0.8261 0.1146; C 0.7447 0.9711 0.8302; C 0.7851 0.5652 0.8961; C 0.0062 0.6294 0.1380; C 0.5241 0.6200 0.0341; C 0.9440 0.8528 0.9249; C 0.5641 0.8489 0.8460; C 0.9463 0.7773 0.9635; C 0.5694 0.7735 0.8855; C 0.7513 0.8905 0.8688; C 0.7604 0.7349 0.9441; H 0.7686 0.9737 0.7477; H 0.5939 0.9969 0.8185; H 0.8678 0.0052 0.8919; H 0.9311 0.5712 0.8803; H 0.6559 0.5723 0.8135; H 0.7783 0.5073 0.9270; H 0.9998 0.6694 0.2042; H 0.1473 0.6419 0.1194; H 0.0247 0.5720 0.1744; H 0.5120 0.6596 0.0994; H 0.5231 0.5621 0.0662; H 0.3846 0.6265 0.9559; H 0.0896 0.8831 0.9417; H 0.4153 0.8769 0.8037; H 0.0967 0.7518 0.0109; H 0.4219 0.7447 0.8695"}, "gas": {"W(C10H16Si)(CO)3": {"search": "The learned potential OrbMol-v2 relaxed 32 shaken starts, with any groups turned, and no other isomer tried. DFT relaxed the shape that it has in the crystal's start, and the potential's lowest. They ended within 0.3 kJ/mol. One ring was then turned halfway to its next atom and it was relaxed again, which gained under 0.3 kJ/mol, if anything.", "ligand_atoms_at_bonding_distance": "W has 9 C", "dipole_D": 6.65, "structure_Å": "W 0.013 -0.463 -0.476; Si 0.532 2.176 2.247; O 2.240 -2.112 1.009; O -0.070 -2.654 -2.731; O 2.292 1.030 -2.046; C 1.421 -1.508 0.427; C 0.001 -1.839 -1.891; C 1.453 0.444 -1.472; C -3.271 -1.296 -1.388; C -0.549 3.259 3.342; C 1.576 1.029 3.303; C 1.612 3.246 1.147; C -1.954 -0.940 0.759; C -1.925 0.817 -0.950; C -1.071 -0.162 1.558; C -1.043 1.579 -0.135; C -2.353 -0.475 -0.528; C -0.619 1.138 1.160; H -4.320 -1.053 -1.155; H -3.103 -1.094 -2.455; H -3.124 -2.371 -1.213; H -1.209 2.650 3.980; H -1.188 3.925 2.740; H 0.066 3.891 4.002; H 2.194 0.359 2.686; H 0.963 0.406 3.974; H 2.252 1.622 3.940; H 2.231 2.638 0.470; H 2.288 3.855 1.768; H 1.021 3.944 0.533; H -2.278 -1.924 1.102; H -2.227 1.193 -1.929; H -0.734 -0.578 2.510; H -0.684 2.537 -0.519"}}}, "run_times": ["r²SCAN single point on a molecule, to choose its spin, in VASP (34 atoms): 64 s on 16 vCPUs (AMD EPYC).", "rev-vdW-DF2 relaxation of a crystal and its cell in VASP (136 atoms): 2,335 s on 16 vCPUs (AMD EPYC).", "single points on a crystal, up to r²SCAN+rVV10, in VASP (136 atoms): 1,129 s on 16 vCPUs (AMD EPYC).", "single points on a crystal, up to PBE0, in VASP (136 atoms): 3,762 s on 32 vCPUs (AMD EPYC).", "rev-vdW-DF2 single point on a molecule in its crystal's shape, in VASP (34 atoms): 100 s on 16 vCPUs (Intel Xeon).", "a search of a molecule's shapes, with the learned potential OrbMol-v2 (34 atoms): 99 s on 8 vCPUs (Intel Xeon).", "rev-vdW-DF2 relaxation of a molecule in VASP, 3 runs (34 atoms): 1,393 to 2,340 s each on 16 vCPUs (AMD EPYC).", "single points on a molecule, up to r²SCAN+rVV10, in VASP (34 atoms): 440 s on 16 vCPUs (AMD EPYC).", "single points on a molecule, up to PBE0, in VASP (34 atoms): 311 s on 16 vCPUs (AMD EPYC)."]}